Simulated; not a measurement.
{"formula": "Y2CSe", "space_group": "R-3m", "property": "phonon spectrum", "method": {"name": "harmonic phonons by finite displacements in r²SCAN", "program": "The DFT code for the forces and phonopy 4.13 for the interpolation, with our own scripts for the force constants and sums", "known_error": "In our tests on crystals that r²SCAN makes metals without moments, the entropy at 298 K was typically 2% from the measured one and at worst 13% too low (13 crystals), the highest optical frequency at Γ, without any longitudinal shift, typically 4% and at worst 14% (14), and the zone's boundary wasn't tested."}, "notes": ["The force constants are from frozen waves at 4 distinct wavevectors, on a superlattice that is at least 7 Å across.", "The electrons are smeared by 0.15 eV, which weakens any anomaly that comes from the Fermi surface.", "On a superlattice under 10 Å across the displacements may be off by 5% or more, since it has few of the long waves on which they rest.", "The sums over the modes are given whether or not the crystal survives to each temperature, and leave out anharmonicity, thermal expansion and the electrons' part.", "The k-points can move a metal's low modes far: in our tests a denser mesh raised one by half in one metal, and made a large imaginary one real in another.", "An instability that the Fermi surface causes between the calculated wavevectors could be missed, as could a weak one to a uniform strain.", "The Debye temperature is that of a Debye spectrum with the same mean frequency, and can lie far from the usual one, which rests on the sound waves.", "The dispersion's lines are in the reciprocal axes of the conventional cell, and run from Γ up to the wave that doubles the primitive cell. A point with * is interpolated, which is least sure for the lowest branches, and can make a real mode imaginary. On a superlattice under 10 Å across, a low mode with * can be off by half or more, as one was in our test of HfVGe.", "Wavevectors q are in the reciprocal axes of the conventional cell."], "caution": "Some of these results are doubtful; see the notes after them.", "structure": {"cell": {"a": 3.77, "c": 19.7}, "sites": [["Y", "6c", 0, 0, 0.2658], ["C", "3a", 0, 0, 0], ["Se", "3b", 0, 0, 0.5]], "relaxed_in": "r²SCAN", "starting_structure": "a calculated one from the Alexandria database"}, "values": {"has_imaginary_modes": false, "highest_frequency_cm-1": 530, "optical_frequencies_at_gamma_cm-1": [132, 132, 133, 133, 185, 255, 275, 275, 449], "frequencies_at_zone_boundary_cm-1": {"q = (0, 0, 3/2)": [72, 72, 96, 96, 136, 152, 154, 154, 271, 287, 287, 530], "q = (1/2, 0, 1/2)": [108, 126, 140, 155, 159, 171, 184, 191, 230, 310, 382, 498], "q = (0, 1/2, 1)": [120, 125, 126, 144, 149, 151, 179, 204, 246, 305, 369, 488]}, "dispersion_cm-1": {"(ζ, 0, 0)": {"ζ = 0": [0, 0, 0, 132, 132, 133, 133, 185, 255, 275, 275, 449], "ζ = 3/8*": [102, 115, 137, 145, 151, 163, 176, 204, 225, 304, 385, 470], "ζ = 3/4*": [92, 98, 118, 131, 148, 155, 176, 194, 234, 295, 400, 454], "ζ = 9/8*": [64, 80, 110, 110, 124, 154, 160, 175, 255, 287, 321, 494], "ζ = 3/2": [120, 125, 126, 144, 149, 151, 179, 204, 246, 305, 369, 488]}, "(ζ, ζ, 0)": {"ζ = 0": [0, 0, 0, 132, 132, 133, 133, 185, 255, 275, 275, 449], "ζ = 1/6*": [83, 103, 125, 142, 154, 155, 173, 193, 224, 311, 405, 413], "ζ = 1/4*": [117, 124, 143, 147, 151, 170, 195, 199, 213, 357, 380, 454], "ζ = 1/3*": [122, 131, 137, 150, 167, 177, 197, 203, 209, 362, 421, 424], "ζ = 1/2": [120, 125, 126, 144, 149, 151, 179, 204, 246, 305, 369, 488]}, "(0, 0, ζ)": {"ζ = 0": [0, 0, 0, 132, 132, 133, 133, 185, 255, 275, 275, 449], "ζ = 3/8*": [23, 23, 42, 124, 124, 141, 141, 187, 254, 277, 277, 462], "ζ = 3/4*": [45, 45, 82, 113, 113, 148, 148, 183, 257, 281, 281, 492], "ζ = 9/8*": [63, 63, 103, 103, 115, 153, 153, 168, 267, 285, 285, 519], "ζ = 3/2": [72, 72, 96, 96, 136, 152, 154, 154, 271, 287, 287, 530]}}, "density_of_states": {"bin_width_cm-1": 40, "percent_of_modes": [0, 2, 13, 28, 20, 10, 2, 5, 3, 6, 4, 5, 1, 0]}, "mean_frequency_cm-1": 212, "mean_frequency_by_element_cm-1": {"Y": 159, "C": 379, "Se": 152}, "debye_temperature_of_the_mean_frequency_K": 408, "widest_gap_cm-1": 0, "zero_point_energy_meV_per_atom": 39.5, "vibrational_free_energy_meV_per_atom": {"50 K": 39, "100 K": 37, "200 K": 22, "298 K": -3, "600 K": -122, "1000 K": -337}, "vibrational_entropy_J_per_K_mol_atoms": {"50 K": 1.9, "100 K": 8.3, "200 K": 20.1, "298 K": 28.7, "600 K": 45.2, "1000 K": 57.7}, "isochoric_heat_capacity_J_per_K_mol_atoms": {"50 K": 5.2, "100 K": 13.4, "200 K": 20.2, "298 K": 22.5, "600 K": 24.3, "1000 K": 24.7}, "isochoric_specific_heat_at_298_K_J_per_g_K": 0.335, "mean_on_site_force_constant_N_per_m": {"Y": 147, "C": 106, "Se": 114}, "rms_displacement_along_one_axis_at_298_K_Å": {"Y": 0.069, "C": 0.082, "Se": 0.072}, "rms_displacement_along_one_axis_at_0_K_Å": {"Y": 0.037, "C": 0.063, "Se": 0.039}, "rms_displacement_by_axis_at_298_K_Å": {"Y": {"c": 0.067, "perpendicular to c": 0.071}, "C": {"c": 0.082, "perpendicular to c": 0.083}, "Se": {"c": 0.069, "perpendicular to c": 0.074}}}, "ground_state": {"method": "r²SCAN", "program": "dft", "energy_above_hull_meV_per_atom": 0, "magnetic_order": "none"}, "notes_on_the_results": {"notes": ["The zone's boundary is listed only where a wave doubles the cell. The softest mode there has 98% of its kinetic energy on Y, and moves the atoms mostly perpendicular to c. Y moves furthest.", "The spectrum has no gap wider than 6 cm⁻¹.", "It's calculated as a metal, without LO–TO splitting, so if the real crystal has a gap, the top of each band of modes may be too low.", "The remaining notes are on the crystal's structure and ground state.", "In r²SCAN, a gap as narrow as this crystal's is often half the real one, or less."]}, "run_times": {"this_property": ["r²SCAN single point (4 atoms, 2,048 k-points): 19 s on 4 vCPUs (AMD EPYC).", "r²SCAN single point, 18 runs: from 19 s (4 atoms, 2,048 k-points) to 52 s (8 atoms, 1,024 k-points) on 16 vCPUs, summing to 10 min.", "phonopy, phonon spectrum and thermal properties from given force constants (4 atoms): 2 s on 4 vCPUs (AMD EPYC).", "phonopy, phonon density of states from given force constants (4 atoms): 2 s on 4 vCPUs (AMD EPYC).", "phonopy, phonon dispersion from given force constants (4 atoms): 2 s on 4 vCPUs (AMD EPYC).", "Together these used 2.8 vCPU-hours."]}}